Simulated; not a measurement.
{"formula": "Zn2SeS", "space_group": "R3m", "property": "Seebeck coefficient against doping and temperature", "of": {"carriers": "holes"}, "method": {"name": "Boltzmann equation at a constant relaxation time, on r²SCAN's bands with spin–orbit coupling", "program": "The DFT code and BoltzTraP2 26.3.1"}, "notes": ["BoltzTraP2 interpolated the bands from 145 k-points that symmetry leaves distinct, and misses further points near the edges by about 1 meV.", "Each mass is that of one parabolic band with as many holes and the same conductivity or Seebeck coefficient.", "The values without an axis are for grains of all orientations side by side.", "While one sign of carrier conducts, the coefficient depends on how the relaxation time changes with energy, and not on its length. The second set of values has scattering in proportion to the density of states, which in doped crystals missed measurements by more, nearly always falling short, and sometimes had the wrong sign.", "Doping only moves the Fermi level in the static crystal's bands, which is crude at 10²¹ per cm³. Phonon drag and polarons are left out, and whether the crystal can be so doped or so heated isn't calculated.", "The remaining notes are on the crystal's structure and ground state.", "The gap in r²SCAN is typically 20 to 30% too narrow, by our tests."], "caution": "Some of these results are doubtful; see the notes after them.", "values": {"net_doping_per_cm3": [1e+18, 1e+19, 1e+20, 1e+21], "seebeck_coefficient_microvolt_per_K": {"300 K": [432, 244, 114, 45], "600 K": [574, 379, 208, 90], "900 K": [659, 462, 276, 130]}, "seebeck_coefficient_with_scattering_by_density_of_states_microvolt_per_K": {"300 K": [346, 160, 40, 19], "600 K": [465, 271, 107, 40], "900 K": [544, 348, 168, 64]}, "seebeck_coefficient_by_axis_microvolt_per_K": {"a": {"300 K": [429, 242, 112, 44], "600 K": [571, 376, 206, 87], "900 K": [655, 458, 272, 125]}, "c": {"300 K": [461, 272, 130, 51], "600 K": [598, 403, 224, 111], "900 K": [687, 490, 302, 161]}}, "conductivity_over_relaxation_time_1e18_per_ohm_m_s": {"300 K": [0.051, 0.48, 3.7, 28], "600 K": [0.038, 0.37, 3.4, 27], "900 K": [0.033, 0.33, 3.1, 27]}, "conductivity_over_relaxation_time_by_axis_1e18_per_ohm_m_s": {"a": {"300 K": [0.07, 0.66, 5.0, 37], "600 K": [0.051, 0.5, 4.5, 36], "900 K": [0.043, 0.43, 4.1, 35]}, "c": {"300 K": [0.012, 0.12, 1.2, 9.8], "600 K": [0.012, 0.12, 1.1, 10], "900 K": [0.011, 0.11, 1.1, 11]}}, "fermi_level_below_the_valence_band_top_eV": {"300 K": [-0.06, 0.0, 0.1, 0.3], "600 K": [-0.2, -0.08, 0.06, 0.28], "900 K": [-0.37, -0.19, 0.0, 0.26]}, "conductivity_mass_in_electron_masses": {"300 K": [0.56, 0.59, 0.76, 1.0], "600 K": [0.74, 0.75, 0.83, 1.0], "900 K": [0.86, 0.87, 0.9, 1.0]}, "seebeck_mass_in_electron_masses": {"300 K": [0.62, 0.65, 0.91, 1.5], "600 K": [0.93, 0.95, 1.1, 1.6], "900 K": [1.2, 1.2, 1.3, 1.7]}, "highest_power_factor_over_relaxation_time_1e10_W_per_m_K2_s": {"300 K": 6.6, "600 K": 22, "900 K": 45}, "doping_at_that_power_factor_per_cm3": {"300 K": 5e+20, "600 K": 1e+21, "900 K": 1e+21}, "seebeck_coefficient_at_that_power_factor_microvolt_per_K": {"300 K": 67, "600 K": 90, "900 K": 130}, "with_a_coefficient_of_at_least_100_microvolt_per_K": {"highest_power_factor_over_relaxation_time_1e10_W_per_m_K2_s": {"300 K": 5.3, "600 K": 22}, "doping_at_that_power_factor_per_cm3": {"300 K": 2e+20, "600 K": 8e+20}, "seebeck_coefficient_at_that_power_factor_microvolt_per_K": {"300 K": 100, "600 K": 101}}, "gap_of_these_bands_eV": 1.93}, "structure": {"cell": {"a": 3.908, "c": 19.163}, "sites": [["Zn", "3a", 0, 0, 0], ["Zn", "3a", 0, 0, 0.4926], ["Se", "3a", 0, 0, 0.6207], ["S", "3a", 0, 0, 0.1216]], "relaxed_in": "r²SCAN", "starting_structure": "a calculated one from the Materials Project"}, "ground_state": {"method": "r²SCAN", "program": "dft", "energy_above_hull_meV_per_atom": 13, "magnetic_order": "none"}, "notes_on_the_results": {"notes": ["The bands have a gap of 1.93 eV, against a gap of 2.03 eV without spin–orbit coupling.", "Within 0.3 eV of their top, the valence bands have maxima at Γ (one valley) and at Γ (one valley, 0.14 eV lower).", "The highest power factor is sought among the dopings of 10¹⁷ to 10²¹ per cm³ that give the coefficient the carriers' own sign, and leave the Fermi level within 0.5 eV of the gap. At 600 and 900 K it is still rising at one of those limits. At 300 and 600 K its coefficient is under 100 μV/K in size, so the carriers' own conduction of heat would leave a poor thermoelectric."], "on_the_method": {"known_error": "In our only tests with gaps over 1 eV in r²SCAN, on three oxides and TiCoSb, whose gaps reach 2.2 eV, it fell short of all 14 measured coefficients, typically by a third."}}, "run_times": {"this_property": ["r²SCAN+SOC single point with band energies, 4 runs (4 atoms, 108 k-points): from 9 s (bands at 3 k-points) to 37 s (bands at 58 k-points) on 4 vCPUs, summing to 83 s.", "BoltzTraP2, band interpolation and Boltzmann transport (4 atoms, 10 bands, 145 irreducible k-points): 19 s on 4 vCPUs (AMD EPYC).", "BoltzTraP2, band interpolation and search for valleys (4 atoms, 10 bands, 145 irreducible k-points): 18 s on 4 vCPUs (Intel Xeon).", "Together these used 8.0 vCPU-minutes."]}}